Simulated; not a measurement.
{"material": "CuPd(110) on La₂O₃(0001) (A-type sesquioxide structure)", "family": "metal films on oxides and halides", "design": {"metal": "CuPd(110)", "substrate": "La2O3(0001)"}, "interface": "CuPd(110) on La₂O₃(0001) (A-type sesquioxide structure)", "metal_structure": "caesium chloride", "model": "A clean film on a clean face, at 0 K. It is strained to a common cell with at least six of its atoms to a layer, and never to a smaller one or a multiple of that, even where the two lattices match, so it usually meets the face at many different sites. The work of adhesion is the work to part them, or twice the metal's surface energy if that is less. The contact angle follows from it by the Young–Dupré equation.", "method": "r²SCAN+rVV10 with PAW at 450 eV, in the DFT code. The learned potential PET-MAD searched for the face's reconstruction and the film's placing, and DFT relaxed the lowest that it found, with the ceramic's lower half held and the film's outer layers rigid. There is no dipole correction. Each material's crystal and surface energy, and an insulator's band edges, were calculated once beforehand, and aren't among this design's timed runs.", "check_against_measurements": {"summary": "The work of adhesion was compared with published wetting, mostly read at second hand (Harding 1970, Ogino 1973, Li 1992, Gladkikh 2015, and others). Nearly all is of liquid drops, whose works were divided by 0.78, the median ratio of the liquids' measured tensions to the calculated surface energies. On 46 pairs, changes were 0.73 J/m² off, against 0.84 for predicting none, but changes of substrate alone were no better than predicting none, and Fe, Co and Ni on silica came out about 1 J/m² too low. So the least change is supported only for a change of metal. A single contact angle, fitted to all pairs, does better, at 0.60. Pairs that reacted in the laboratory were left out, though some are allowed here, such as Ti on MgO. The angle was not scored, and the height and the barrier are unchecked. Three pairs that were found later, on Y₂O₃ and BaTiO₃, were missed by 0.4 to 0.6 J/m², and leave those figures nearly as they are. Only 16 of the listed crystals were compared, so the rest are unchecked, as are films of Sb, Bi and compounds.", "properties": {"work of adhesion": {"bar": "missed, with an error in a change of 0.73 J/m² where at most 0.45 was allowed, and 73% of signs right where 80% were needed", "least_change_taken_as_resolved": "0.8 J/m²"}}, "failed": {"a work of adhesion's change between two substrates": "an error in a change of 0.68 J/m², against a bar of 0.45 and 0.60 for predicting no change"}}, "known_limit": "The work to part is the strained film's, while the metal's surface energy is the unstrained one. The contact angle, the cap on the work of adhesion and any interface energy therefore mix the two, and may be biased where the strain changes the film's area by over 5%, as it does in this cell. The size of that bias wasn't calculated.", "warnings": ["The film is perfectly ordered, and none of its elements is let gather at a face. Its contact angle is only formal."], "work_of_adhesion_J_per_m2": 1.24, "work_to_part_J_per_m2": 1.24, "work_to_part_before_sides_relax_J_per_m2": 1.52, "work_to_part_by_PET_MAD_J_per_m2": 0.87, "given_back_as_sides_relax_J_per_m2": {"film": 0.08, "ceramic": 0.2}, "contact_angle_degrees": 111, "metal_surface_energy_J_per_m2": 1.95, "ceramic_surface_energy_mean_of_both_faces_J_per_m2": 0.98, "first_layer_above_highest_ceramic_atom_angstrom": 1.96, "first_layer_to_nearest_ceramic_atom": {"Cu–O": {"least_angstrom": 1.93, "mean_angstrom": 2.7, "film_atoms": 8, "film_atoms_near_the_least": 3, "near_means_within_angstrom": 0.35}, "Cu–La": {"least_angstrom": 3.04, "mean_angstrom": 3.23, "film_atoms": 8, "film_atoms_near_the_least": 7, "near_means_within_angstrom": 0.35}, "Pd–O": {"least_angstrom": 2.17, "mean_angstrom": 2.75, "film_atoms": 8, "film_atoms_near_the_least": 3, "near_means_within_angstrom": 0.35}, "Pd–La": {"least_angstrom": 2.98, "mean_angstrom": 3.21, "film_atoms": 8, "film_atoms_near_the_least": 6, "near_means_within_angstrom": 0.35}}, "in_the_top_angstrom_of_a_cell_of_the_bare_face": "1 O and 1 La", "area_angstrom2": 106.9, "film_principal_strains": [0.0652, 0.0087], "angle_as_laid_between_film_shortest_in_plane_bond_and_face_shortest_repeat_degrees": 8.9, "k_mesh": [3, 3, 1], "electron_barrier_with_HSE06_edges_eV": 2.72, "ceramic_HSE06_gap_on_its_mesh_eV": 5.29, "barrier_range_over_the_middle_atoms_eV": 0.36, "barrier_definition": "The bulk's HSE06 conduction edge, lined up on the electrostatic potential at the slab's middle atoms, less the slab's r²SCAN+rVV10 Fermi level. The range is the span of those atoms' line-ups. That span is between single sites of a thin, relaxed slab, and isn't the mean's error. In 173 test designs the innermost atoms alone moved the mean by at most about 0.25 eV.", "bulk_HSE06_and_r2SCAN_edges_seconds_on_16_CPUs": 53, "crystals": ["CuPd is indexed in Pm-3m, with a = 2.966 Å, as DFT relaxed it. It started from the Crystallography Open Database's entry 9008813, which PET-MAD relaxed first."], "structure_relaxed_by_PET_MAD": {"cell_angstrom": [[-9.822, -3.402, 0.0], [1.964, -10.207, 0.0], [0.0, 0.0, 29.815]], "elements": ["O", "O", "O", "O", "O", "O", "O", "O", "La", "La", "La", "La", "La", "La", "La", "La", "O", "O", "O", "O", "O", "O", "O", "O", "La", "La", "La", "La", "La", "La", "La", "La", "O", "O", "O", "O", "O", "O", "O", "O", "O", "O", "O", "O", "O", "O", "O", "O", "La", "La", "La", "La", "La", "La", "La", "La", "O", "O", "O", "O", "O", "O", "O", "O", "La", "La", "La", "La", "La", "La", "La", "La", "O", "O", "O", "O", "O", "O", "O", "O", "Pd", "Pd", "Pd", "Pd", "Pd", "Pd", "Pd", "Pd", "Cu", "Cu", "Cu", "Cu", "Cu", "Cu", "Cu", "Cu", "Pd", "Pd", "Pd", "Pd", "Pd", "Pd", "Pd", "Pd", "Cu", "Cu", "Cu", "Cu", "Cu", "Cu", "Cu", "Cu", "Pd", "Pd", "Pd", "Pd", "Pd", "Pd", "Pd", "Pd", "Cu", "Cu", "Cu", "Cu", "Cu", "Cu", "Cu", "Cu", "Pd", "Pd", "Pd", "Pd", "Pd", "Pd", "Pd", "Pd", "Cu", "Cu", "Cu", "Cu", "Cu", "Cu", "Cu", "Cu"], "positions_angstrom": [[-5.888, -7.935, 5.5], [-7.852, -4.532, 5.5], [-1.959, -7.935, 5.5], [-3.923, -4.532, 5.5], [-3.923, -11.337, 5.5], [0.006, -4.532, 5.5], [-1.959, -1.13, 5.5], [-7.852, -11.337, 5.5], [-3.911, -9.06, 6.103], [-5.876, -5.658, 6.103], [0.018, -9.06, 6.103], [-1.947, -5.658, 6.103], [-3.911, -2.256, 6.103], [-7.84, -9.06, 6.103], [0.018, -2.256, 6.103], [-5.876, -12.462, 6.103], [-5.912, -10.222, 7.606], [-7.876, -6.819, 7.606], [-1.983, -10.222, 7.606], [-3.948, -6.819, 7.606], [-5.912, -3.417, 7.606], [-0.019, -6.819, 7.606], [-1.983, -3.417, 7.606], [-0.019, -0.014, 7.606], [-5.889, -7.936, 9.084], [-7.853, -4.534, 9.084], [-1.96, -7.936, 9.084], [-3.925, -4.534, 9.084], [-3.925, -11.338, 9.084], [0.004, -4.534, 9.084], [-1.96, -1.131, 9.084], [-7.853, -11.338, 9.084], [-3.929, -9.073, 9.743], [-5.893, -5.67, 9.743], [-0.0, -9.073, 9.743], [-1.964, -5.67, 9.743], [-3.929, -2.268, 9.743], [-7.857, -9.073, 9.743], [-0.0, -2.268, 9.743], [-5.893, -12.475, 9.743], [-5.946, -7.909, 11.457], [-7.854, -4.503, 11.625], [-1.959, -7.912, 11.605], [-3.871, -4.579, 11.492], [-3.952, -11.361, 11.586], [-0.028, -4.562, 11.598], [-2.0, -1.109, 11.459], [-7.794, -11.37, 11.492], [-3.997, -9.04, 12.203], [-5.848, -5.67, 12.191], [0.049, -9.062, 12.194], [-1.973, -5.671, 12.272], [-3.912, -2.309, 12.185], [-7.843, -9.113, 12.201], [-0.066, -2.242, 12.205], [-5.894, -12.453, 12.275], [-5.887, -9.908, 13.635], [-7.972, -6.795, 13.905], [-2.094, -10.204, 13.94], [-4.216, -6.934, 13.672], [-5.474, -3.603, 13.746], [0.389, -7.079, 13.76], [-2.003, -3.099, 13.649], [1.668, -10.309, 13.69], [-5.926, -7.966, 15.178], [-7.85, -4.598, 15.292], [-1.978, -7.993, 15.344], [-3.94, -4.565, 15.277], [-3.845, -11.341, 15.305], [0.047, -4.531, 15.333], [-1.976, -1.158, 15.173], [-7.879, -11.403, 15.318], [-3.985, -9.039, 16.1], [-5.921, -5.7, 15.944], [-0.068, -9.141, 16.078], [-1.9, -5.711, 14.881], [-3.883, -2.33, 16.093], [-7.851, -9.137, 15.999], [-0.021, -2.24, 15.976], [-5.811, -12.508, 14.903], [-4.252, -16.326, 18.024], [-9.196, -18.15, 18.137], [-13.522, -16.845, 18.148], [-8.445, -15.316, 18.008], [-12.631, -13.919, 18.176], [-7.688, -12.17, 18.22], [-9.921, -21.016, 18.209], [-5.068, -19.43, 18.018], [-11.624, -18.97, 18.239], [-6.682, -17.302, 18.218], [-11.055, -16.077, 17.928], [-6.106, -14.282, 18.233], [-10.152, -12.936, 17.957], [-5.31, -11.33, 18.159], [-7.509, -20.229, 18.147], [-12.293, -22.073, 17.943], [-12.026, -20.581, 20.131], [-7.113, -18.783, 20.211], [-11.232, -17.396, 20.157], [-6.271, -15.821, 20.227], [-10.498, -14.536, 20.009], [-5.626, -12.806, 20.211], [-9.766, -11.596, 20.155], [-4.898, -9.78, 20.131], [-3.818, -14.985, 20.173], [-8.762, -16.622, 20.161], [-12.988, -15.364, 20.184], [-8.06, -13.796, 20.123], [-12.213, -12.424, 20.174], [-7.333, -10.623, 20.172], [-9.595, -19.575, 20.214], [-4.655, -17.918, 20.071], [-4.238, -16.441, 22.217], [-9.149, -18.142, 22.217], [-13.323, -16.867, 22.217], [-8.412, -15.166, 22.217], [-12.586, -13.89, 22.217], [-7.676, -12.188, 22.217], [-9.886, -21.12, 22.217], [-4.975, -19.418, 22.217], [-11.604, -18.993, 22.217], [-6.694, -17.292, 22.217], [-10.868, -16.016, 22.217], [-5.957, -14.315, 22.217], [-10.131, -13.039, 22.217], [-5.22, -11.338, 22.217], [-7.43, -20.269, 22.217], [-12.341, -21.97, 22.217], [-11.973, -20.482, 24.315], [-7.062, -18.78, 24.315], [-11.236, -17.505, 24.315], [-6.325, -15.803, 24.315], [-10.499, -14.528, 24.315], [-5.588, -12.826, 24.315], [-9.763, -11.55, 24.315], [-4.852, -9.849, 24.315], [-3.87, -14.953, 24.315], [-8.781, -16.654, 24.315], [-12.955, -15.378, 24.315], [-8.044, -13.677, 24.315], [-12.218, -12.401, 24.315], [-7.307, -10.7, 24.315], [-9.517, -19.631, 24.315], [-4.606, -17.93, 24.315]]}, "structure_relaxed_by_DFT": {"cell_angstrom": [[-9.822, -3.402, 0.0], [1.964, -10.207, 0.0], [0.0, 0.0, 29.815]], "elements": ["O", "O", "O", "O", "O", "O", "O", "O", "La", "La", "La", "La", "La", "La", "La", "La", "O", "O", "O", "O", "O", "O", "O", "O", "La", "La", "La", "La", "La", "La", "La", "La", "O", "O", "O", "O", "O", "O", "O", "O", "O", "O", "O", "O", "O", "O", "O", "O", "La", "La", "La", "La", "La", "La", "La", "La", "O", "O", "O", "O", "O", "O", "O", "O", "La", "La", "La", "La", "La", "La", "La", "La", "O", "O", "O", "O", "O", "O", "O", "O", "Pd", "Pd", "Pd", "Pd", "Pd", "Pd", "Pd", "Pd", "Cu", "Cu", "Cu", "Cu", "Cu", "Cu", "Cu", "Cu", "Pd", "Pd", "Pd", "Pd", "Pd", "Pd", "Pd", "Pd", "Cu", "Cu", "Cu", "Cu", "Cu", "Cu", "Cu", "Cu", "Pd", "Pd", "Pd", "Pd", "Pd", "Pd", "Pd", "Pd", "Cu", "Cu", "Cu", "Cu", "Cu", "Cu", "Cu", "Cu", "Pd", "Pd", "Pd", "Pd", "Pd", "Pd", "Pd", "Pd", "Cu", "Cu", "Cu", "Cu", "Cu", "Cu", "Cu", "Cu"], "positions_angstrom": [[-5.888, -7.935, 5.5], [-7.852, -4.532, 5.5], [-1.959, -7.935, 5.5], [-3.923, -4.532, 5.5], [-3.923, -11.337, 5.5], [0.006, -4.532, 5.5], [-1.959, -1.13, 5.5], [-7.852, -11.337, 5.5], [-3.911, -9.06, 6.103], [-5.876, -5.658, 6.103], [0.018, -9.06, 6.103], [-1.947, -5.658, 6.103], [-3.911, -2.256, 6.103], [-7.84, -9.06, 6.103], [0.018, -2.256, 6.103], [-5.876, -12.462, 6.103], [-5.912, -10.222, 7.606], [-7.876, -6.819, 7.606], [-1.983, -10.222, 7.606], [-3.948, -6.819, 7.606], [-5.912, -3.417, 7.606], [-0.019, -6.819, 7.606], [-1.983, -3.417, 7.606], [-0.019, -0.014, 7.606], [-5.889, -7.936, 9.084], [-7.853, -4.534, 9.084], [-1.96, -7.936, 9.084], [-3.925, -4.534, 9.084], [-3.925, -11.338, 9.084], [0.004, -4.534, 9.084], [-1.96, -1.131, 9.084], [-7.853, -11.338, 9.084], [-3.929, -9.073, 9.743], [-5.893, -5.67, 9.743], [0.0, -9.073, 9.743], [-1.964, -5.67, 9.743], [-3.929, -2.268, 9.743], [-7.857, -9.073, 9.743], [0.0, -2.268, 9.743], [-5.893, -12.475, 9.743], [-5.934, -7.918, 11.477], [-7.856, -4.51, 11.652], [-1.962, -7.919, 11.612], [-3.887, -4.58, 11.526], [-3.953, -11.356, 11.591], [-0.033, -4.554, 11.614], [-1.993, -1.115, 11.481], [-7.804, -11.367, 11.522], [-3.984, -9.048, 12.188], [-5.862, -5.68, 12.182], [0.038, -9.063, 12.176], [-1.974, -5.681, 12.28], [-3.922, -2.301, 12.176], [-7.854, -9.1, 12.187], [-0.059, -2.248, 12.195], [-5.886, -12.454, 12.281], [-5.888, -9.958, 13.668], [-7.923, -6.833, 13.823], [-2.066, -10.224, 13.889], [-4.154, -6.957, 13.674], [-5.558, -3.521, 13.737], [0.28, -7.017, 13.732], [-2.022, -3.147, 13.675], [1.705, -10.295, 13.699], [-5.94, -7.96, 15.144], [-7.87, -4.592, 15.19], [-1.997, -7.986, 15.245], [-3.958, -4.537, 15.218], [-3.878, -11.333, 15.257], [0.032, -4.535, 15.25], [-1.983, -1.147, 15.151], [-7.89, -11.383, 15.238], [-3.984, -9.031, 16.055], [-5.929, -5.691, 15.843], [-0.06, -9.118, 16.009], [-1.94, -5.698, 14.956], [-3.897, -2.303, 16.09], [-7.885, -9.127, 15.946], [-0.021, -2.254, 15.874], [-5.842, -12.494, 14.953], [-4.24, -16.319, 17.955], [-9.137, -18.149, 18.099], [-13.427, -16.858, 18.076], [-8.339, -15.309, 17.952], [-12.582, -13.922, 18.08], [-7.656, -12.186, 18.158], [-9.87, -20.991, 18.158], [-4.984, -19.46, 17.963], [-11.599, -18.954, 18.203], [-6.621, -17.343, 18.145], [-10.97, -16.107, 17.891], [-6.015, -14.25, 18.173], [-10.129, -12.888, 17.89], [-5.253, -11.364, 18.122], [-7.419, -20.248, 18.1], [-12.227, -22.053, 17.894], [-12.033, -20.571, 20.047], [-7.108, -18.779, 20.124], [-11.227, -17.391, 20.091], [-6.281, -15.818, 20.115], [-10.479, -14.512, 19.95], [-5.592, -12.806, 20.14], [-9.767, -11.592, 20.076], [-4.89, -9.776, 20.049], [-3.828, -14.982, 20.092], [-8.765, -16.596, 20.089], [-12.973, -15.34, 20.097], [-8.031, -13.795, 20.049], [-12.217, -12.42, 20.08], [-7.32, -10.63, 20.094], [-9.598, -19.57, 20.146], [-4.654, -17.914, 19.999], [-4.246, -16.43, 22.112], [-9.157, -18.132, 22.112], [-13.331, -16.856, 22.112], [-8.42, -15.154, 22.112], [-12.594, -13.879, 22.112], [-7.684, -12.177, 22.112], [-9.894, -21.108, 22.112], [-4.983, -19.407, 22.112], [-11.612, -18.982, 22.112], [-6.702, -17.281, 22.112], [-10.876, -16.005, 22.112], [-5.965, -14.304, 22.112], [-10.139, -13.028, 22.112], [-5.228, -11.327, 22.112], [-7.438, -20.258, 22.112], [-12.349, -21.959, 22.112], [-11.981, -20.471, 24.209], [-7.07, -18.769, 24.209], [-11.244, -17.494, 24.209], [-6.333, -15.792, 24.209], [-10.507, -14.516, 24.209], [-5.596, -12.815, 24.209], [-9.771, -11.54, 24.209], [-4.86, -9.838, 24.209], [-3.878, -14.942, 24.209], [-8.789, -16.643, 24.209], [-12.963, -15.367, 24.209], [-8.052, -13.666, 24.209], [-12.226, -12.39, 24.209], [-7.315, -10.689, 24.209], [-9.525, -19.62, 24.209], [-4.614, -17.919, 24.209]]}, "notes_on_the_results": {"warnings": ["The ceramic's top, from which the height is taken, is at its highest O, and 0.32 Å above the bare face's. Of the atoms in its outer 1 Å, 5 of 8 O have risen by 0.10 to 0.32 Å and 2 of 8 O have sunk by 0.82 Å. The rest have kept their heights within 0.1 Å."]}, "run_times": ["search of a film's placings with PET-MAD (144 atoms): 87 s on 16 vCPUs (AMD EPYC).", "r²SCAN+rVV10 relaxation of a slab, 5 runs (64 to 144 atoms): 63 to 858 s each on 16 vCPUs (AMD EPYC).", "r²SCAN+rVV10 levels of a slab (144 atoms): 209 s on 16 vCPUs (AMD EPYC)."]}